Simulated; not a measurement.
{"formula": "PbAc2Br8", "space_group": "C2/m", "property": "spin–orbit splittings at the band edges", "method": {"name": "r²SCAN with spin–orbit coupling", "program": "dft", "known_error": "In our tests on 11 semiconductors with no atom heavier than tellurium, r²SCAN's split-off energies were typically 5% under the measured ones (in Carrier and Wei, arXiv:cond-mat/0403409), while its gaps are usually too narrow, and its spin splittings have had only one test against measurement (Sakano et al., arXiv:1205.3005)."}, "notes": ["The bands, and so the gap, were made self-consistent with spin–orbit coupling, with no atom moved.", "The crystal has an inversion, which with time reversal keeps every level twofold, so no band's spins are split.", "Coordinates of k are in the reciprocal axes of the conventional cell.", "The remaining notes are on the crystal's structure and ground state.", "Without spin–orbit coupling, the gap in r²SCAN+rVV10 of a halide of Tl or Pb is typically about 10% too narrow.", "With spin–orbit coupling a gap in r²SCAN+rVV10 is usually too narrow, so it needn't be nearer the real one than the gap without."], "values": {"r²SCAN_gap_without_the_coupling_eV": 3.45, "r²SCAN_gap_with_the_coupling_eV": 2.93, "valence_top_at": "near k = (0, 0.48, 0)", "conduction_bottom_at": "Γ", "valence_spin_splitting_meV": 0, "valence_spin_splitting_coefficient_α_eV_Å": 0, "conduction_spin_splitting_meV": 0, "conduction_spin_splitting_coefficient_α_eV_Å": 0}, "structure": {"cell": {"a": 21.584, "b": 4.477, "c": 7.769, "beta": 88.88}, "sites": [["Pb", "2a", 0, 0, 0], ["Ac", "4i", 0.3385, 0, 0.6748], ["Br", "4i", 0.1053, 0, 0.5429], ["Br", "4i", 0.1414, 0, 0.0334], ["Br", "4i", 0.2674, 0, 0.3114], ["Br", "4i", 0.4832, 0, 0.7454]], "relaxed_in": "r²SCAN+rVV10", "starting_structure": "a calculated one from the Alexandria database"}, "ground_state": {"method": "r²SCAN+rVV10", "program": "dft", "energy_above_hull_meV_per_atom": 57, "magnetic_order": "none"}, "notes_on_the_results": {"notes": ["Without the coupling, neither edge is a threefold level that lies clear of the other bands, so no split-off energy is given."]}, "run_times": {"this_property": ["r²SCAN single point, 2 runs (11 atoms): 19 s (25 k-points) and 65 s (135 k-points) on 4 vCPUs (Intel Xeon).", "r²SCAN single point with band energies (11 atoms, 25 k-points, bands at 63 k-points): 22 s on 16 vCPUs (Intel Xeon).", "r²SCAN single point with band energies (11 atoms, 25 k-points, bands at 27 k-points): 15 s on 4 vCPUs (AMD EPYC).", "r²SCAN+SOC single point with band energies (11 atoms, 25 k-points, with a search for the band edges over many further k-points): 8.8 min on 16 vCPUs (Intel Xeon).", "Together these used 2.5 vCPU-hours."]}}